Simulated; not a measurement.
{"formula": "Na3WO4Cl", "space_group": "P4/nmm", "property": "the gap in a hybrid made for molecules, with unscreened exchange at long range", "method": {"name": "a long-range corrected hybrid, starting from the crystal as relaxed in r²SCAN", "program": "dft", "settings": {"hybrid": "LC-wPBE"}, "run_in": "LC-ωPBE", "as_run": ["The DFT code calculated the crystal as relaxed in r²SCAN, with no atom moved, in LC-ωPBE, which has no exact exchange at short range and 100% at long range, on PBE."], "in_general": "CAM-B3LYP (Yanai et al., 2004) and LC-ωPBE (Vydrov and Scuseria, 2006) lack a crystal's screening. Spin–orbit coupling and zero-point motion are left out. Allowing for those, in our tests CAM-B3LYP's gaps were 1 to 3 eV too wide in semiconductors and main-group oxides, and LC-ωPBE's 4 to 5, reaching 5 and 7 with partly filled d shells. CAM-B3LYP was within about 1 eV in alkali halides and alkaline-earth fluorides. The DFT code gives the levels and the moments. Our own scripts find the band edges, taking levels between the k-mesh's points from a like hybrid of shorter range."}, "notes": ["The DFT code calculated the crystal as relaxed in r²SCAN, with no atom moved, in LC-ωPBE, which has no exact exchange at short range and 100% at long range, on PBE."], "structure": {"origin_choice": 2, "cell": {"a": 7.466, "c": 5.31}, "sites": [["Na", "2c", 0.25, 0.25, 0.3536], ["Na", "4d", 0, 0, 0], ["W", "2b", 0.75, 0.25, 0.5], ["O", "8i", 0.25, 0.5593, 0.298], ["Cl", "2c", 0.25, 0.25, 0.8386]], "relaxed_in": "r²SCAN", "starting_structure": "a measured one from the Crystallography Open Database"}, "values": {"band_gap_by_LC-ωPBE_in_eV": 11.76}, "notes_on_the_results": {"notes": ["Band gap (LC-ωPBE): 11.76 eV, indirect, from R to Γ. The least direct gap is 11.78 eV, at Γ. r²SCAN's own gap is 5.29 eV, from Z to Γ, and its least direct gap is 5.32 eV."]}, "run_times": {"this_calculation": ["LC-ωPBE single point (18 atoms, 16 k-points): 17 s on 16 vCPUs (AMD EPYC).", "The DFT code, double-range-separated hybrid single point with band energies (18 atoms, 16 k-points, bands at 1 k-point): 16 s on 16 vCPUs (AMD EPYC).", "Together these used 8.8 vCPU-minutes."]}}